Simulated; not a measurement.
{"formula": "Zn2(PO4)(OH)", "space_group": "Pnnm", "property": "orbital make-up of the electronic states", "method": {"name": "r²SCAN, with Löwdin's projections of the states", "program": "our DFT code", "known_error": "In our tests on 61 crystals, our DFT code and VASP agreed within 0.05 eV on a centre and 1 point on a share nine times in ten, but another choice of orbitals often changes a share by 10 to 60% of itself, and typically moves a centre by 0.1 eV, or by 0.3 for an early metal's d and 0.7 for a metal's p."}, "notes": ["Our DFT code projects the states on free atoms' orbitals, made orthogonal by Löwdin's method, and our own script averages over energy, so counts and shares are approximate.", "A shell's centre is the mean energy of the middle 80% of its filled states, over all its element's atoms, and its marks are the means around their 10% and 90% points. Its count includes its share of the bonds, so a formally empty shell has one too.", "What a shell has below the lowest energy that is counted, as in the 2s bands of N, O and F, is left out, so its count can be short.", "In our tests against measurement (in arXiv:1505.05245 and arXiv:2007.11150), r²SCAN put the d states of Zn and Cd 1.6 to 3.2 eV too high.", "Energies are from the valence-band top, and states are counted down to −12 eV, or −17 for Zn 3d. A shell may have gaps between its marks, so its centre is a mean and needn't be a level. Weight in a distant band can pull a mark far out, and the centre too.", "The shares of the highest filled and the lowest empty state are means over any states that are degenerate with them. Those within 0.3 eV can differ, since a flatter band nearby can outweigh that state.", "The remaining notes are on the crystal's structure and ground state.", "A measured crystal that otherwise matches it is reported with a distortion to a lower symmetry, which the calculated one lacks.", "A real form can lie above another if it is made at high pressure or temperature. DFT can also misrank two forms, as r²SCAN puts rutile above anatase, and hcp Co above bcc.", "The gap in r²SCAN is typically 20 to 30% too narrow, by our tests."], "caution": "Some of these results are doubtful; see the notes after them.", "structure": {"cell": {"a": 8.059, "b": 8.303, "c": 5.962}, "sites": [["Zn", "4e", 0, 0, 0.2473], ["Zn", "4g", 0.1368, 0.3641, 0], ["H", "4g", 0.2259, 0.0812, 0], ["P", "4g", 0.2498, 0.7408, 0], ["O", "4g", 0.113, 0.6098, 0], ["O", "4g", 0.1149, 0.125, 0], ["O", "4g", 0.4178, 0.6491, 0], ["O", "8h", 0.232, 0.849, 0.2092]], "relaxed_in": "r²SCAN", "starting_structure": "a measured one from the Crystallography Open Database"}, "values": {"filled_shells": {"Zn 3d": {"electrons_per_atom": 10.0, "centre_eV": -4.24, "lower_mark_eV": -5.7, "upper_mark_eV": -2.3}, "H 1s": {"electrons_per_atom": 0.3, "centre_eV": -6.22, "lower_mark_eV": -7.2, "upper_mark_eV": -3.4}, "P 3p": {"electrons_per_atom": 1.0, "centre_eV": -5.62, "lower_mark_eV": -7.1, "upper_mark_eV": -2.7}, "O 2p": {"electrons_per_atom": 5.2, "centre_eV": -3.54, "lower_mark_eV": -7.0, "upper_mark_eV": -0.8}}, "shares_within_0.3_eV_of_the_valence_band_top_percent": {"O 2p": 77, "Zn 3d": 21, "the rest": 2}, "shares_within_0.3_eV_of_the_conduction_band_bottom_percent": {"H 1s": 7, "O 2p": 3, "the rest": 90}, "shares_of_the_highest_filled_state_percent": {"O 2p": 78, "Zn 3d": 20, "the rest": 1}, "shares_of_the_lowest_empty_state_percent": {"H 1s": 7, "O 2p": 1, "the rest": 92}}, "ground_state": {"method": "r²SCAN", "program": "our DFT code", "energy_above_hull_meV_per_atom": 7, "magnetic_order": "none"}, "notes_on_the_results": {"notes": ["The rest of the states lies in shells that aren't named, such as most elements' outer s, or in no orbital, as between the atoms. At the conduction-band bottom it is so large that the named shells are a poor description. Most metals' empty p shells aren't projected on, so their neighbours' counts and shares take in part of that weight.", "The remaining notes are on the crystal's structure and ground state.", "The crystal's relaxation began in space group P2_12_12 with 36 atoms in the primitive cell, and ended within 0.03 Å of the higher symmetry of space group Pnnm.", "The crystal lies 7 meV per atom above another structure of this formula, a measured one (COD 9009553) in space group P-1."]}, "run_times": {"this_property": ["Our DFT code, r²SCAN single point with density of states (36 atoms, 45 k-points, 490-point k-mesh for the density of states): 89 s on 16 vCPUs (AMD EPYC)."]}}